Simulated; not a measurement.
{"molecule": "AlH2(nBu)", "what": "The cross section and rate for the ionisation of butyldihydridoaluminium by electrons, with its polarisability, in the gas", "formula": "C4H11Al", "ligands": {"nBu": "butyl"}, "about": "Each species is calculated as one molecule in vacuum, in its lowest form found. Molecules are chosen to fill series, and some have never been made.", "series": ["The ions of Al(nBu)X2, in the gas", "The ions of AlH2X, in the gas"], "method": {"structure": "The lowest form found of the neutral, a singlet, from starts that the learned potential OrbMol-v2 proposed. It was relaxed in ωB97X-D3(BJ), in PySCF.", "cross_section": "The binary-encounter-Bethe (BEB) model of Kim and Rudd (Phys. Rev. A 50, 3954), a formula with no fitted constant, on the binding and kinetic energies of Hartree–Fock orbitals from PySCF 2.15.1. Those are in def2-TZVP. The level with the largest share (98%) of the orbital that ωB97X-D3(BJ)'s ion lacks is moved to ωB97M-V's vertical ionisation energy, as is any that lies above that, and the others keep Hartree–Fock's energies, which are often too deep. The rates depend strongly on those levels, so they're rougher than the peak. It's the total over all the ions that a collision gives, but leaves out excitation followed by autoionisation. Orbitals of like energies are listed together. Atoms beyond Ne have that basis uncontracted, and SBKJC core potentials, after Huo and Kim (Chem. Phys. Lett. 319, 576). Ionisation from those cores is left out.", "on_G₀W₀'s_levels": "The same sum, on ωB97X-D3(BJ)'s orbitals in that basis, with their binding energies from PySCF's G₀W₀ (density-fitted, by analytic continuation), and with no level moved. Each estimates a band of the photoelectron spectrum, without spin–orbit coupling, though beyond about 20 eV a real band often breaks up into satellites. Levels that DFT puts deeper than 40 eV only keep DFT's energies, and are marked so. A level's make-up is Löwdin's, in the free atoms' orbitals.", "dipole_and_polarisability": "ωB97M-V without its VV10 term, in PySCF, with all electrons in x2c-TZVPPall and diffuse functions. The polarisability is the electronic part alone, from the dipole in small static fields."}, "checks_against_measurements": ["On 13 measured peak cross sections of main-group molecules (etchants, CO2 and halides of Si, Ga, Ge and Sn), BEB on Hartree–Fock's levels is off by a mean of 1.54 Å² (20.6%), and it misses the limits that were set beforehand (20% in values, 50% in their differences, and 85% of those with the right sign). Its mean signed error is -9.8%, and its largest is 3.71 Å². Its differences between related molecules are 38% off, and 10 of the 11 that are clearly not zero have the right sign. On those 13, BEB on G₀W₀'s levels is off by 22.7%, and misses the limits too. On 7 more (alcohols, oxides of nitrogen and C2H2), which are too few to judge, the two are off by 12.5% and 20.6%, or 16.1% and 19.5% with a rough value for SiMe4.", "The rates, and the cross sections away from the peak, aren't checked.", "On 240 measured photoelectron bands up to 20 eV, of 50 small closed-shell molecules with no metal (matched in order), G₀W₀ is off by a mean of 0.24 eV (1.6%) and at most 1.0 eV, which passes the limit of 3% that was set beforehand. On 58 measured first bands of closed shells, many with heavy atoms, G₀W₀ is off by a mean of 0.15 eV (1.3%) and at most 0.5 eV, which passes the limit of 3% that was set beforehand. Radicals' aren't checked.", "On 16 measured polarisabilities (of hydrides, halides, three metallocenes and OsO4), ωB97M-V is off by a mean of 0.31 Å³ (3.6%), which passes the limit of 6% that was set beforehand, as do its trends. It had no case like this one, so this counts as unchecked."], "vertical_ionisation_energy_eV": {"ωB97M-V": 9.56, "PBE0-D3(BJ)": 9.33, "r²SCAN-D4": 9.2, "B2GP-PLYP-D3(BJ)": 9.53, "CCSD(T)": 9.65}, "Hartree–Fock_orbitals_[binding_eV,kinetic_eV,electrons]": [[10.4, 26.0, 2, "moved to the ionisation energy"], [11.2, 13.9, 2], [12.7, 31.3, 4], [13.3, 26.9, 2], [14.2, 25.7, 4], [15.3, 22.3, 2], [15.8, 26.4, 2], [17.3, 23.5, 4], [21.1, 32.7, 2], [23.9, 33.5, 2], [26.6, 35.3, 2], [29.4, 34.0, 2], [305.4, 435.9, 8]], "BEB_cross_section_Å²": {"10 eV": 0.0723, "12 eV": 0.541, "15 eV": 2.01, "20 eV": 5.41, "30 eV": 10.2, "50 eV": 13.9, "70 eV": 14.5, "100 eV": 13.9, "200 eV": 10.7, "500 eV": 6.15, "1000 eV": 3.7}, "its_peak": {"eV": 69, "Å²": 14.5}, "BEB_rate_coefficient_for_Maxwellian_electrons_m³_per_s": {"kT = 2 eV": {"value": 3.3e-16, "with_the_methods'_highest_and_lowest_ionisation_energies": [3.2e-16, 3.8e-16]}, "kT = 3 eV": {"value": 2.8e-15, "with_the_methods'_highest_and_lowest_ionisation_energies": [2.8e-15, 3.1e-15]}, "kT = 5 eV": {"value": 1.9e-14, "with_the_methods'_highest_and_lowest_ionisation_energies": [1.9e-14, 2e-14]}, "kT = 10 eV": {"value": 1e-13, "with_the_methods'_highest_and_lowest_ionisation_energies": [1e-13, 1e-13]}}, "on_G₀W₀'s_levels": {"G₀W₀_levels_[binding_eV,kinetic_eV,electrons,make-up]": [[9.8, 26.5, 2, "58% C 2p, 24% H 1s"], [10.8, 14.3, 2, "67% H 1s, 28% Al 3p"], [12.0, 31.9, 4, "62% C 2p, 34% H 1s"], [12.6, 28.6, 2, "55% C 2p, 32% H 1s"], [13.4, 26.3, 4, "54% C 2p, 36% H 1s"], [14.4, 21.7, 2, "48% C 2p, 32% H 1s"], [14.8, 27.1, 2, "68% C 2p, 28% H 1s"], [16.2, 23.8, 4, "66% C 2p, 26% H 1s"], [19.1, 33.4, 2, "35% H 1s, 31% C 2p"], [21.2, 34.2, 2, "41% C 2s, 29% H 1s"], [23.3, 36.2, 2, "55% C 2s, 27% H 1s"], [25.5, 34.6, 2, "63% C 2s, 24% H 1s"], [279.5, 435.5, 8, "99% C 1s", "DFT's"]], "BEB_cross_section_Å²": {"10 eV": 0.022, "12 eV": 0.536, "15 eV": 2.42, "20 eV": 6.27, "30 eV": 11.5, "50 eV": 15.3, "70 eV": 15.8, "100 eV": 15.1, "200 eV": 11.6, "500 eV": 6.6, "1000 eV": 3.96}, "its_peak": {"eV": 67, "Å²": 15.8}, "BEB_rate_coefficient_for_Maxwellian_electrons_m³_per_s": {"kT = 2 eV": 3.7e-16, "kT = 3 eV": 3.3e-15, "kT = 5 eV": 2.2e-14, "kT = 10 eV": 1.1e-13}, "agreement": "Its first level, at 9.85 eV, is 3% above ωB97M-V's vertical ionisation energy. Its peak is 9% above that on Hartree–Fock's levels, and its rate at kT = 3 eV is 15% above theirs."}, "in_ωB97M-V": {"dipole_moment_D": 1.68, "mean_polarisability_Å³": 11.9}, "atoms_in_ωB97X-D3(BJ)_Å": "Al 0.000 0.000 0.000; H 0.565 -0.940 -1.154; H -0.386 -0.661 1.396; C -2.457 0.453 -1.179; C -2.254 1.946 -1.442; C -0.777 2.353 -1.507; C 0.012 1.943 -0.251; H -2.242 0.179 -0.123; H -1.848 -0.168 -1.859; H -3.502 0.141 -1.319; H -2.765 2.525 -0.653; H -2.749 2.213 -2.391; H -0.322 1.881 -2.398; H -0.717 3.442 -1.680; H -0.405 2.450 0.638; H 1.056 2.296 -0.340", "run_times": ["ωB97X-D3(BJ) relaxations of a neutral species, with its vibrations, and its single points in four functionals and with spin–orbit coupling, and its ions at that structure, its Hartree–Fock orbitals and its dipole in small fields, in PySCF (16 atoms): 748 s on 4 vCPUs (AMD EPYC).", "ωB97X-D3(BJ) single points of a neutral and its cation, with the neutral's Hartree–Fock orbitals and G0W0 levels, in PySCF (16 atoms): 42 s on 4 vCPUs (Intel Xeon)."]}